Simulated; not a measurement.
{"formula": "Ta3W", "space_group": "Fm-3m", "property": "electron–phonon coupling and superconductivity", "method": {"name": "Harmonic phonons and their coupling to the electrons by linear response in PBEsol, with spin–orbit coupling, and then the isotropic Eliashberg equations, with an assumed μ* of 0.13, the conventional value (arXiv:cond-mat/9604124), which we take at the phonons' root mean square energy", "program": "dft", "known_error": "In our tests on 11 heavy superconductors it gave 0.4 to 3.4 times the measured transition temperatures, and typically 0.8 times."}, "notes": ["The mesh of phonons stands for a supercell 14 Å wide. The electrons' smearing of 0.4 eV, with which the phonons were calculated, can hide a weak charge-density wave.", "Our own script gets the gap at 0 K, which is Δ and not 2Δ, from the isotropic transition by Mitrović's fit, the coherence length from that gap, and the penetration depth from λ and the plasma energy, as means over directions for a crystal without defects.", "It's in PBEsol since the DFT code's linear response in r²SCAN doesn't take spin–orbit coupling."], "caution": "Some of these results are doubtful; see the notes after them.", "structure": {"cell": {"a": 6.526}, "sites": [["Ta", "4a", 0, 0, 0], ["Ta", "8c", 0.25, 0.25, 0.25], ["W", "4b", 0.5, 0.5, 0.5]], "relaxed_in": "r²SCAN", "starting_structure": "an ordered model of a disordered alloy, made by putting other elements into a structure from the Materials Project or the Crystallography Open Database and relaxing it with the learned potential PET-OMat"}, "values": {"electron_phonon_coupling_lambda": 0.59, "lambda_by_the_element_that_moves": {"Ta": 0.44, "W": 0.15}, "three_lowest_branches_share_of_lambda_percent": 34, "most_strongly_coupled_share_of_the_zone_that_gives_half_of_lambda_percent": 46, "superconducting_temperature_K": 2.3, "superconducting_temperature_at_other_mu_star_K": {"0.10": 3.4, "0.16": 1.4}, "superconducting_temperature_anisotropic_K": 2.3, "superconducting_temperature_by_mcmillans_formula_K": 2.5, "superconducting_temperature_by_allen_and_dynes_formula_K": 2.5, "superconducting_gap_meV": 0.35, "gap_spread_percent": 28, "london_penetration_depth_nm": 30, "coherence_length_nm": 250, "sommerfeld_coefficient_with_phonon_enhancement_mJ_per_K2_per_mol_of_formula_units": 15, "states_of_both_spins_at_fermi_level_per_eV_per_atom": 1.03, "plasma_energy_eV": 8.3, "root_mean_square_fermi_speed_1e6_m_per_s": 0.66, "coupling_weighted_logarithmic_mean_phonon_energy_meV": 14, "coupling_weighted_root_mean_square_phonon_energy_meV": 16, "lambda_times_mean_square_phonon_energy_meV2": 150, "phonon_energy_below_which_half_of_lambda_lies_meV": 16, "highest_phonon_energy_meV": 23}, "ground_state": {"method": "r²SCAN", "program": "dft", "energy_above_hull_meV_per_atom": 24, "magnetic_order": "none"}, "notes_on_the_results": {"notes": ["The values aren't for the structure given, but for the one to which it relaxes again in PBEsol without spin–orbit coupling, where its volume is 1.9% smaller.", "The anisotropic transition temperature is from equations that let the gap vary over the Fermi surface, and follow the density of states away from the Fermi level. At a quarter of that temperature, the middle 90% of the states at the Fermi level have gaps of 0.31 to 0.41 meV, a spread of 28% of their mean.", "With an eighth of the points on the mesh for the Fermi surface, λ comes out within 1%, and the transition within 0.1 K. The full mesh's density of states is within 3% of the converged one. The phonons' own mesh wasn't refined. The phonons were calculated directly at none of the wavevectors that would double the primitive cell, so an instability there could be missed.", "The remaining notes are on the crystal's structure and ground state.", "The crystal lies 24 meV per atom above another structure of this formula, one from Alexandria in space group Immm."]}, "run_times": {"this_property": ["PBEsol single point (4 atoms, 5×5×5 k-mesh): 4 s on 4 vCPUs (AMD EPYC).", "PBEsol relaxation, 2 runs (4 atoms, 4 steps): 6 s (8×8×8 k-mesh) and 8 s (15×15×15 k-mesh) on 4 vCPUs (AMD EPYC).", "PBEsol+SOC DFPT electron–phonon coupling with its ground state, Boltzmann resistivity and Eliashberg equations (4 atoms, 9×9×9 k-mesh, 3×3×3 q-mesh, 22×22×22 fine k- and q-mesh): 8.8 min on 60 vCPUs (AMD EPYC).", "Together these used 8.8 vCPU-hours."]}}